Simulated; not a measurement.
{"formula": "Mg8Ni4B", "space_group": "Fd-3m", "property": "relaxed structure and formation energy", "method": {"name": "r²SCAN", "program": "dft", "known_error": "On alloys and other crystals with few anions or none in our tests, it missed measured formation enthalpies by 0.05 eV per atom and volumes by 1.5% on average. Its competing phases and elements may have used any of our builds. Put on one zero, their energies agreed within 0.13 meV per atom in nine of ten, but about one magnetic run in fifty ended in another state."}, "notes": ["A learned potential took the relaxation's first steps, and DFT finished it. No distortion of lower symmetry was looked for, except any that an order of spins or orbitals brings, so the crystal may be unstable against one.", "The hull is built from a list of measured and predicted phases of these elements, in the same method. Most of those were relaxed by a learned potential and then loosely by DFT, which in a few left the potential's cell as it was.", "In our tests the cohesive energies of 22 transition metals missed by 0.4 eV per atom on average, and a compound carries its elements' errors in proportion.", "The states at the Fermi level are averaged over about 0.1 eV.", "A label such as Mg1 counts that element's sites, in the structure's order.", "The formation energy is relative to hcp Mg, ferromagnetic fcc Ni and α-rhombohedral B.", "Our list of phases has no other structure of this formula, so none was compared."], "structure": {"origin_choice": 2, "cell": {"a": 11.863}, "sites": [["Mg", "16c", 0, 0, 0], ["Mg", "48f", 0.4303, 0.125, 0.125], ["Ni", "32e", 0.218, 0.218, 0.218], ["B", "8a", 0.125, 0.125, 0.125]], "relaxed_in": "r²SCAN", "before_relaxation": {"source": "a guess, made by putting other elements into another crystal's structure, and relaxing or resizing it with learned potentials", "space_group": "Fd-3m", "origin_choice": 2, "cell": {"a": 11.877}, "sites": [["Mg", "16c", 0, 0, 0], ["Mg", "48f", 0.4286, 0.125, 0.125], ["Ni", "32e", 0.2184, 0.2184, 0.2184], ["B", "8a", 0.125, 0.125, 0.125]]}}, "values": {"formation_energy_eV_per_atom": -0.169, "energy_above_hull_meV_per_atom": 0, "cohesive_energy_eV_per_atom": 3.13, "band_gap_eV": 0.0, "states_at_fermi_level_per_eV_per_atom": 0.29, "unenhanced_sommerfeld_coefficient_mJ_per_K2_per_mol_of_atoms": 0.69, "density_g_per_cm3": 3.5, "volume_Å3_per_atom": 16.05, "magnetic_order": "none", "dimensions_of_bonding": 3, "is_polar": false, "nearest_neighbours_Å": {"Ni–B": 1.91, "Mg–B": 2.57, "Mg–Ni": 2.64}, "neighbours": {"Mg1": "2 B at 2.57 Å, 6 Ni at 2.64 Å and 6 Mg at 3.00 Å", "Mg2": "4 Ni (2 at 2.67 and 2 at 2.96 Å) and 10 Mg (2 at 3.00, 4 at 3.11 and 4 at 3.27 Å)", "Ni": "1 B at 1.91 Å and 9 Mg (3 at 2.64, 3 at 2.67 and 3 at 2.96 Å)", "B": "4 Ni at 1.91 Å and 4 Mg at 2.57 Å [distorted BNi₄Mg₄ cube]"}, "shortest_distances_of_other_pairs_Å": {"Ni–Ni": 3.12}, "lowest_mixture_of_other_formulas": [{"formula": "Mg2Ni", "space_group": "P6_222", "share_of_atoms": 0.577, "formation_energy_eV_per_atom": -0.123, "structure_is_from": "the Materials Project"}, {"formula": "MgNi3B2", "space_group": "P6_422", "share_of_atoms": 0.231, "formation_energy_eV_per_atom": -0.393, "structure_is_from": "the Materials Project"}, {"formula": "Mg", "share_of_atoms": 0.192}], "energy_above_that_mixture_meV_per_atom": -8}, "notes_on_the_results": {"notes": ["The relaxed crystal is itself among the listed phases, one built by analogy with a form of Mg₈Pt₄B.", "No lower state came from starting with parallel or opposed spins."]}, "run_times": {"relaxation_and_ground_state": ["The learned potential PET-OMat, first guess at the structure, which DFT may not use (26 atoms): 11 s on 4 vCPUs (AMD EPYC).", "r²SCAN single point, 4 runs (26 atoms): from 13 s (5×5×5 k-mesh, light settings) to 41 s (6×6×6 k-mesh) on 4 vCPUs (Intel Xeon), summing to 1.7 min.", "r²SCAN single point, 8 runs (spin-polarised, light settings): from 7 s (26 atoms, 5×5×5 k-mesh) to 21 s (52 atoms, 54 k-points) on 16 vCPUs, summing to 1.9 min.", "r²SCAN relaxation (26 atoms, 5×5×5 k-mesh, 4 steps): 10 s on 16 vCPUs (AMD EPYC).", "r²SCAN single point with band energies (26 atoms, 5×5×5 k-mesh, bands at 29 k-points): 8 s on 16 vCPUs (AMD EPYC).", "Together these used 42 vCPU-minutes."]}}